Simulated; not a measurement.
{"formula": "Zn4MnSe5", "space_group": "P3m1", "property": "a calculation that gave no result", "of": {"calculation": "the spins' linear response", "settings": {"transition": "Néel", "functional": "r2SCAN"}}, "method": {"name": "the spins' linear response, for the crystal as relaxed in r²SCAN", "program": "dft"}, "notes": ["The remaining notes are on the crystal's structure and ground state.", "A non-collinear magnetic order, of which none was calculated, may be lower.", "r²SCAN can choose the wrong magnetic order, or give one to a crystal that really has none."], "caution": "The crystal's structure or ground state is in some doubt; see the notes after the results.", "structure": {"cell": {"a": 4.018, "c": 33.198}, "sites": [["Zn", "1a", 0, 0, 0], ["Zn", "1a", 0, 0, 0.1973], ["Zn", "1a", 0, 0, 0.3947], ["Zn", "1a", 0, 0, 0.5921], ["Zn", "1a", 0, 0, 0.7961], ["Zn", "1b", "1/3", "2/3", 0.0986], ["Zn", "1b", "1/3", "2/3", 0.296], ["Zn", "1b", "1/3", "2/3", 0.4935], ["Mn", "1b", "1/3", "2/3", 0.6936], ["Mn", "1b", "1/3", "2/3", 0.8975], ["Se", "1a", 0, 0, 0.1232], ["Se", "1a", 0, 0, 0.3206], ["Se", "1a", 0, 0, 0.518], ["Se", "1a", 0, 0, 0.7221], ["Se", "1a", 0, 0, 0.926], ["Se", "1b", "1/3", "2/3", 0.0245], ["Se", "1b", "1/3", "2/3", 0.2219], ["Se", "1b", "1/3", "2/3", 0.4193], ["Se", "1b", "1/3", "2/3", 0.6172], ["Se", "1b", "1/3", "2/3", 0.8211]], "relaxed_in": "r²SCAN", "starting_structure": "a calculated one from the Alexandria database"}, "ground_state": {"method": "r²SCAN", "program": "dft", "energy_above_hull_meV_per_atom": 9, "magnetic_order": "antiferromagnetic"}, "notes_on_the_results": {"notes": ["The calculation in r²SCAN gave no ordering temperature. The response couldn't be completed, as happens where a moment dies on the finer mesh or the state is unstable, so there are no values.", "The remaining notes are on the crystal's structure and ground state.", "In its magnetic order, a distortion shifts atoms by up to 0.01 Å, which is averaged out in the structure that is given.", "Without a U, the gap in r²SCAN of a compound with moments on an open d shell can be several times too narrow."]}, "run_times": {"this_calculation": ["r²SCAN single point (40 atoms, 24 k-points, spin-polarised, light settings): 68 s on 16 vCPUs (Intel Xeon).", "r²SCAN single point with exchange couplings, stopped by an error (40 atoms, 35 k-points, spin-polarised): 17 min on 32 vCPUs (Intel Xeon).", "Together these used 9.3 vCPU-hours."]}}